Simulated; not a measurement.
{"formula": "Pb2(CO3)Cl2", "space_group": "P4/mbm", "property": "lattice thermal conductivity", "of": {"temperature_K": 600}, "method": {"name": "the phonons' Boltzmann equation with three-phonon, four-phonon and isotope scattering, and wave-like tunnelling between branches, on forces from r²SCAN", "program": "The DFT code, phono3py 4.13 and FourPhonon 1.3, with our own scripts for the force constants", "known_error": "In our tests near 300 K, some in PBEsol, crystals that were too anharmonic for this method or had imaginary modes came out at 0.3 to 4 times the measured value."}, "notes": ["Wavevectors q are in the reciprocal axes of the conventional cell.", "The vibrations are calculated without spin–orbit coupling, which can shift them with such heavy atoms.", "The remaining notes are on the crystal's structure and ground state.", "The gap in r²SCAN is typically 20 to 30% too narrow, by our tests.", "With spin–orbit coupling a gap in r²SCAN is usually too narrow, so it needn't be nearer the real one than the gap without."], "caution": "Some of these results are doubtful; see the notes after them.", "structure": {"cell": {"a": 8.156, "c": 8.936}, "sites": [["Pb", "8k", 0.1656, 0.6656, 0.2587], ["C", "4g", 0.3222, 0.8222, 0], ["O", "4g", 0.2093, 0.7093, 0], ["O", "8k", 0.3725, 0.8725, 0.1276], ["Cl", "4e", 0, 0, 0.2412], ["Cl", "4h", 0.3516, 0.8516, 0.5]], "relaxed_in": "r²SCAN", "starting_structure": "a measured one from the Crystallography Open Database"}, "values": {"conductivity_W_per_m_K": null}, "ground_state": {"method": "r²SCAN", "program": "dft", "energy_above_hull_meV_per_atom": 0, "magnetic_order": "none"}, "notes_on_the_results": {"notes": ["The conductivity isn't settled, since at 600 K the calculated widths of its phonons are on average 51.0% of their frequencies, counting none as over 100%, and we trust this perturbation theory only up to 8%. Without four-phonon scattering, whose calculated rates are unsure once they are so high, the mean width would be 19.1%. The fitted force constants give no imaginary phonon.", "The solution itself came to 0.46 W/(m K), as a mean over directions. That and the figures below may be far off, and count as no values. In our tests, crystals that were too anharmonic mostly came out at 0.4 to 0.9 times their measured conductivities, but CuI at 4 times. The force constants were fitted to the forces in 46 randomly displaced supercells, with Born charges found by perturbation theory with r²SCAN.", "By direction, the solution came to 0.42 W/(m K) in the plane of a and b, and 0.53 along c.", "The heat capacity is 2.00 MJ/(m³ K). In displacements as large as classical thermal motion's, the cubic forces are 19% of the harmonic ones. The strongest bonds set that figure, which says little of a loosely held atom. Over all the modes, most of which carry little heat, the phonons' widths are on average 51.0% of their frequencies, and would be 19.1% without four-phonon scattering. Four-phonon collisions make 53% of the scattering of those that carry the heat.", "Half of the heat is carried by phonons below 46 cm⁻¹, and nine tenths below 654, in a spectrum that reaches 1559 and whose widest gap runs from 341 to 644. Half is carried by free paths of over 0.37 nm, in modes that hold 2.8% of the heat capacity. Half is carried by phonons that are faster than 1.3 km/s, and half by those that live longer than 0.31 ps. These medians follow whichever modes still carry the heat, so more scattering can raise them.", "By frequency, in steps of 100 cm⁻¹ from zero, the shares of the heat are 69, 9, 3, 7, 0, 0 and 6%, with 5% above 700. By branch, counted from the lowest at each wavevector, the first 6 carry 13, 9, 1, 1, 2 and 12%, and the other 90 together 62%.", "These are the 8 modes with the largest shares of the heat on this mesh of 125 wavevectors, each with its number of equivalent wavevectors, its frequency, speed and lifetime, and their joint share: branch 6 at q = (0, 0, 1/5), ×2, 27 cm⁻¹, 3.3 km/s, 2.0 ps, 8.2%; branch 1 at q = (1/5, 0, 0), ×4, 11 cm⁻¹, 1.4 km/s, 4.0 ps, 6.9%; branch 2 at q = (1/5, 0, 1/5), ×8, 22 cm⁻¹, 1.7 km/s, 1.1 ps, 4.4%; branch 7 at q = (1/5, 0, 1/5), ×8, 33 cm⁻¹, 1.8 km/s, 0.55 ps, 2.5%; branch 2 at q = (1/5, 0, 0), ×4, 15 cm⁻¹, 1.5 km/s, 1.2 ps, 2.2%; branch 1 at q = (1/5, 1/5, 0), ×4, 16 cm⁻¹, 1.2 km/s, 1.9 ps, 1.9%; branch 72 at q = (1/5, 1/5, 1/5), ×8, 313 cm⁻¹, 2.9 km/s, 0.24 ps, 1.9%; branch 72 at q = (1/5, 0, 1/5), ×8, 321 cm⁻¹, 3.5 km/s, 0.14 ps, 1.6%. The modes nearest Γ also stand for the longer waves that the mesh misses, so their shares, and those of the lowest frequencies, depend on the mesh. The four-phonon rates are sampled at random, so the lifetime and share of a mode that is scattered mostly that way can be far off.", "It would be 18% higher without four-phonon scattering, the same with one isotope of each element, and the same by relaxation times, which treat every collision as resisting the flow. Tunnelling between modes gives 89% of it, or 0.41 W/(m K), which is left out of the shares of the heat above. In grains of 100 nm, whose walls scatter every phonon, it is 0.46 W/(m K), or 100% as much. That includes 0.41 W/(m K) of tunnelling, which was calculated again with the walls' scattering added to the modes' widths. Of the heat in those grains, tunnelling aside, half is carried below 47 cm⁻¹ and nine tenths below 654, and the lowest three branches carry 23%. With tunnelling, the conductivity within such a grain is 0.42 W/(m K) along a, 0.42 along b and 0.53 along c. Tunnelling isn't calculated again for the mean values without four-phonon scattering and with one isotope of each element, but is held at 0.41 W/(m K).", "By the fitted force constants, the lowest optical mode at Γ is 21 cm⁻¹, moving the atoms mostly perpendicular to c, with 99% of its kinetic energy on Pb; and the lowest mode of the waves that double the cell, at Z, is 16 cm⁻¹, moving the atoms mostly perpendicular to c, with 97% of its kinetic energy on Pb. Under 40 cm⁻¹ the fit can be off by tens of cm⁻¹, and can hide a weak instability. A mode can be low because its atoms are heavy, so these shares needn't show which atom is held most loosely.", "At 600 K its phonons are strongly damped. Heat then also shifts their frequencies, which is left out, and can change the value by a third or more. The widths and the four-phonon share may be too high, and the conductivity too low, since the crystal has stiff bonds, with phonons up to 1559 cm⁻¹, and where such bonds swing, as in a molecular ion, this method can overstate four-phonon scattering.", "A separate calculation of its harmonic spectrum, by frozen waves, found no imaginary mode at its own wavevectors."]}, "run_times": {"this_property": ["Drawing of randomly displaced supercells: 2 s on 4 vCPUs (AMD EPYC).", "r²SCAN single point, 50 runs: from 8 s (96 atoms, 2 k-points) to 60 s (160 atoms, 4 k-points) on 16 vCPUs (AMD EPYC), summing to 18 min.", "r²SCAN DFPT permittivity and Born charges with their ground state (32 atoms, 3×3×3 k-mesh, further k-points of its own for the field's response): 33 s on 16 vCPUs (AMD EPYC).", "phono3py and FourPhonon, phonon Boltzmann transport with three-phonon scattering and randomly sampled four-phonon processes, after a fit of force constants to given forces (32 atoms, 125 three-phonon q-points): 2.6 min on 16 vCPUs (AMD EPYC).", "Together these used 5.7 vCPU-hours."]}}